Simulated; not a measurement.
{"formula": "Cd3(SeO3)2(SeO4)", "space_group": "P2_1", "property": "band gap under pressure", "method": {"name": "r²SCAN, from cells of slightly less and more volume with the shape and atoms relaxed, at 0 K", "program": "dft", "known_error": "In our tests of r²SCAN on nine mostly stiff crystals without moments, the gap's dE/d ln V was on average 1.0 eV from the measured one and its dE/dP 7 meV per GPa, though a soft crystal's error per GPa can be many times that."}, "notes": ["The remaining notes are on the crystal's structure and ground state.", "The gap in r²SCAN is typically 20 to 30% too narrow, by our tests."], "caution": "Some of these results are doubtful; see the notes after them.", "values": {"gap_slope_with_pressure_meV_per_GPa": null, "gap_slope_with_log_volume_eV": null, "least_direct_gap_slope_with_log_volume_eV": -1.36, "hydrostatic_bulk_modulus_GPa": 48.2}, "structure": {"cell": {"a": 8.356, "b": 5.381, "c": 10.809, "beta": 108.68}, "sites": [["Cd", "2a", 0.006, 0, 0.3739], ["Cd", "2a", 0.0297, 0.0134, 0.8859], ["Cd", "2a", 0.3631, 0.978, 0.6989], ["Se", "2a", 0.2515, 0.4746, 0.4544], ["Se", "2a", 0.2716, 0.5366, 0.9288], ["Se", "2a", 0.3463, 0.9924, 0.2174], ["O", "2a", 0.0874, 0.3858, 0.3218], ["O", "2a", 0.117, 0.6407, 0.9884], ["O", "2a", 0.1595, 0.7063, 0.5209], ["O", "2a", 0.1596, 0.3269, 0.8123], ["O", "2a", 0.2128, 0.8503, 0.2771], ["O", "2a", 0.2201, 0.2369, 0.5498], ["O", "2a", 0.2503, 0.1548, 0.0868], ["O", "2a", 0.2588, 0.7914, 0.8327], ["O", "2a", 0.4627, 0.1841, 0.3321], ["O", "2a", 0.4713, 0.7843, 0.1829]], "relaxed_in": "r²SCAN", "starting_structure": "a measured one from the Crystallography Open Database"}, "ground_state": {"method": "r²SCAN", "program": "dft", "energy_above_hull_meV_per_atom": 0, "band_gap_eV": 3.93, "magnetic_order": "none"}, "notes_on_the_results": {"notes": ["With 2% less and more volume (steps of 0.02 in ln V), and the shape and atoms relaxed, the pressure changes by +1.02 and −0.91 GPa, which is a bulk modulus of 48.2 GPa. Each 1% of volume changes a by 0.61%, b by 0.28% and c by 0.08%, and the angles too.", "The r²SCAN gap changes by +27 meV when squeezed and by −44 meV when stretched. Those make no single slope, as the top of the valence bands moves to another k-point when stretched. The squeezed side alone gives a dE/d ln V of −1.35 eV and the stretched side −2.22, and neither counts as a result.", "The least direct gap changes by +27 meV when squeezed and by −27 meV when stretched, so its dE/d ln V is −1.36 eV and its dE/dP is 28.3 meV per GPa."]}, "run_times": {"this_property": ["r²SCAN relaxation in a fixed cell, 7 runs (32 atoms, 96 k-points): from 58 s (4 steps) to 3.8 min (7 steps) on 16 vCPUs, summing to 15 min.", "r²SCAN single point with band energies, 3 runs (32 atoms, 24 k-points): from 32 s (bands at 55 k-points) to 58 s (bands at 54 k-points) on 16 vCPUs (Intel Xeon), summing to 2.4 min.", "Together these used 4.6 vCPU-hours."]}}